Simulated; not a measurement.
{"formula": "Ti6NbIn", "space_group": "Pm-3", "property": "magnetic moments under pressure", "method": {"name": "r²SCAN, from cells of slightly less and more volume with the shape and atoms relaxed, at 0 K", "program": "dft", "known_error": "In our tests of r²SCAN on three strongly magnetic metals, the net moment's fall with pressure was within 12% of the measured one in two of them, but three times too small in YFe₂, and in 29 crystals whose d ln m/d ln V was 1 or more, another meta-GGA found no magnetic order in half, and typically differed by a factor of two in the rest."}, "notes": ["The remaining notes are on the crystal's structure and ground state.", "r²SCAN can give a metal moments that are too large, or that the real one lacks, and can choose the wrong order."], "caution": "The crystal's structure or ground state is in some doubt; see the notes after the results.", "values": {"log_moment_slope_with_log_volume": 2.02, "hydrostatic_bulk_modulus_GPa": 113}, "structure": {"cell": {"a": 5.233}, "sites": [["Ti", "6f", 0.2486, 0, 0.5], ["Nb", "1a", 0, 0, 0], ["In", "1b", 0.5, 0.5, 0.5]], "relaxed_in": "r²SCAN", "starting_structure": "a calculated one from the Alexandria database"}, "ground_state": {"method": "r²SCAN", "program": "dft", "energy_above_hull_meV_per_atom": 62, "magnetic_order": "antiferromagnetic"}, "notes_on_the_results": {"notes": ["With 2% less and more volume (steps of 0.02 in ln V), and the shape and atoms relaxed, in the same magnetic order, the pressure changes by +2.34 and −2.18 GPa, which is a bulk modulus of 113 GPa.", "The integral of the spin density's size, which is 0.57 μB per atom, changes by −3.94% when squeezed and by +4.14% when stretched, so d ln m/d ln V is 2.02.", "The remaining notes are on the crystal's structure and ground state.", "In its magnetic order, a distortion strains the crystal by up to 0.4% and shifts atoms by up to 0.02 Å, which is averaged out in the structure that is given."]}, "run_times": {"this_property": ["r²SCAN relaxation in a fixed cell, 7 runs (16 atoms, 7×7×7 k-mesh, spin-polarised): from 14 s (1 step) to 61 s (2 steps) on 16 vCPUs, summing to 5.1 min."]}}